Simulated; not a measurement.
{"formula": "Na2CuP4O12", "space_group": "C2/c", "property": "orbital make-up of the electronic states", "method": {"name": "r²SCAN+U (U = 3 eV on Cu), with Löwdin's projections of the states", "program": "our DFT code", "known_error": "In our tests on eleven compounds of Cr to Ni, VASP's U, which acts on other orbitals than our DFT code's, gave the d states 1 to 9 points more of the valence edge, in one made the lowest empty state another band's, and moved the d states' centre up by up to 0.4 eV and the anion's p down by up to 0.6 in the five where those were compared, while another choice of orbitals often changes a share by 10 to 60% of itself."}, "notes": ["Our DFT code projects the states on free atoms' orbitals, made orthogonal by Löwdin's method, and our own script averages over energy, so counts and shares are approximate.", "A shell's centre is the mean energy of the middle 80% of its filled states, over all its element's atoms, and its marks are the means around their 10% and 90% points. Its count includes its share of the bonds, so a formally empty shell has one too.", "Energies are from the valence-band top, and states are counted down to −12 eV. A shell may have gaps between its marks, so its centre is a mean and needn't be a level. Weight in a distant band can pull a mark far out, and the centre too.", "The U lowers the filled states of the shell that it acts on and raises the empty ones, so these figures depend on its size.", "The shares of the highest filled and the lowest empty state are means over any states that are degenerate with them. Those within 0.3 eV can differ, since a flatter band nearby can outweigh that state.", "The rest of the states lies in shells that aren't named, such as most elements' outer s, or in no orbital, as between the atoms. Most metals' empty p shells aren't projected on, so their neighbours' counts and shares take in part of that weight.", "The remaining notes are on the crystal's structure and ground state.", "In our tests on ten oxides and oxychlorides of divalent Cu, the gap in r²SCAN with a U missed measured ones by 0.4 eV on average, and was from 1.0 too narrow to 0.4 too wide.", "r²SCAN+U can choose the wrong magnetic order, or give one to a crystal that really has none."], "caution": "Some of these results are doubtful; see the notes after them.", "structure": {"cell": {"a": 9.419, "b": 13.387, "c": 7.746, "beta": 95.76}, "sites": [["Na", "8f", 0.1746, 0.1417, 0.1964], ["Cu", "4e", 0, 0.6377, 0.25], ["P", "8f", 0.1042, 0.1557, 0.6237], ["P", "8f", 0.1375, 0.4265, 0.1751], ["O", "4e", 0, 0.3795, 0.25], ["O", "4e", 0, 0.8955, 0.25], ["O", "8f", 0.0495, 0.138, 0.441], ["O", "8f", 0.1221, 0.4622, 0.6585], ["O", "8f", 0.1354, 0.261, 0.6846], ["O", "8f", 0.171, 0.3676, 0.0229], ["O", "8f", 0.244, 0.0898, 0.6633]], "relaxed_in": "r²SCAN+U (U = 3 eV on Cu)", "starting_structure": "a measured one from the Crystallography Open Database"}, "values": {"filled_shells": {"Cu 3d": {"electrons_per_atom": 9.2, "centre_eV": -2.79, "lower_mark_eV": -5.2, "upper_mark_eV": -0.8}, "P 3p": {"electrons_per_atom": 1.1, "centre_eV": -5.71, "lower_mark_eV": -10.1, "upper_mark_eV": -1.8}, "O 2p": {"electrons_per_atom": 5.0, "centre_eV": -2.95, "lower_mark_eV": -7.3, "upper_mark_eV": -0.6}}, "shares_within_0.3_eV_of_the_valence_band_top_percent": {"O 2p": 76, "Cu 3d": 21, "P 3p": 1, "the rest": 3}, "shares_within_0.3_eV_of_the_conduction_band_bottom_percent": {"Cu 3d": 73, "O 2p": 20, "P 3p": 2, "the rest": 6}, "shares_of_the_highest_filled_state_percent": {"O 2p": 73, "Cu 3d": 23, "P 3p": 1, "the rest": 3}, "shares_of_the_lowest_empty_state_percent": {"Cu 3d": 73, "O 2p": 19, "P 3p": 2, "the rest": 6}, "other_spins_edge_below_the_valence_band_top_eV": 0.07, "other_spins_edge_above_the_conduction_band_bottom_eV": 2.88, "top_and_bottom_have_opposite_spins": false}, "ground_state": {"method": "r²SCAN+U", "program": "our DFT code", "energy_above_hull_meV_per_atom": 0, "magnetic_order": "ferromagnetic", "kind_of_order_is_decided_in_this_method": false}, "notes_on_the_results": {"notes": ["What a shell has below the lowest energy that is counted, as in the 2s bands of N, O and F, is left out, so its count can be short. That limit may run through a band here, so the marks and centres of P 3p may depend on it.", "The remaining notes are on the crystal's structure and ground state.", "The magnetic order is undecided, since the lowest states are too close to rank with confidence.", "The gap depends on the order: in r²SCAN+U and on the same k-points, another state, with opposed spins and no net moment, has a gap that is 0.06 eV wider.", "The electrons with a U may settle in several states, and this is the lowest that a search found in this cell."]}, "run_times": {"this_property": ["Our DFT code, r²SCAN+U single point with density of states (38 atoms, 4×4×4 k-mesh, 8×8×8 k-mesh for the density of states, spin-polarised): 7.2 min on 16 vCPUs (AMD EPYC)."]}}